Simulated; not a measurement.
{"material": "amorphous Al₀.₉Ti₀.₁O₁.₅₅ on 4H-SiC", "family": "amorphous insulators on GaN and silicon carbide", "design": {"channel": "4H-SiC", "host": "Al", "guest": "Ti", "share": 0.1, "nitrogen": 0}, "what": "one periodic stack of amorphous Al₀.₉Ti₀.₁O₁.₅₅ and 4H-SiC(0001), with two interfaces", "formula": "Al40Ti4C120H24O80Si120", "method": "Quenched from the melt with the learned potential PET-MAD, and partly relaxed in r²SCAN with the channel's inner planes held. The barriers use this stack's line-up, HSE06 edges for the channel, and dielectric-dependent PBE0 edges for the vibrating glass. The channel is two mirrored halves, whose backs are capped with hydrogen and face each other across a gap.", "check_against_measurements": {"summary": "Barriers for holes were compared with 18 photoemission values from three groups, mostly of simple oxides on GaN. A change of insulator within one group's values was 0.63 eV off, against 1.03 eV for predicting no change, but among the metal oxides alone it was hardly better than predicting no change. Barriers for electrons failed the same check (1.6 eV off, no better than no change), and oxynitrides, the interface's own dipole and the other properties are unchecked.", "properties": {"barrier for holes": {"bar": "missed, with an error in a change of 0.63 eV, where 0.5 was allowed and predicting no change gives 1.03", "least_change_taken_as_resolved": "0.65 eV"}}, "failed": {"barrier for electrons": "an error in a change of 1.63 eV, against a bar of 0.50 and 1.60 for predicting no change"}}, "known_limit": "Against 12 measured cases on GaN and SiC, ten of this method's conduction edges were within about 0.8 eV, as often high as low. MgO's was about 3 eV too low, and that of an oxide of Al and Ti 1.5 eV too high. So a change in the barrier for electrons between insulators was no better than predicting none.", "caveats": ["By our own rule, a cell is partly crystallised if its cations' strongest Bragg peak is over half a perfect crystal's. Glassy ones have 0.15 to 0.4 of it, and some lie between.", "The hybrid's gaps of these glasses can miss those of real films by about 2 eV either way. Silica's is 9.9 eV against a measured 8.9 (Afanas'ev and Stesmans, 2000), and MgO's barriers on GaN are 2.3 eV for holes and 0.1 for electrons, against a measured 1.2 and 2.8 (Supardan and colleagues, 2019)."], "why_null": "On GaN, this method put the conduction edge about 3 eV too low for MgO, and 1.5 eV too high for an oxide of Al and Ti, so it gives no barrier for electrons for insulators like those.", "against_photoemission": "This very pair wasn't compared. In the check's Al₂O₃ on 4H-SiC, the insulator's conduction edge over the channel's valence edge is 0.82 eV below one group's measured value, and the barrier for holes is 0.71 eV above one group's measured value. This design may miss by another amount.", "quench_ps": 13.8, "partly_crystallised": false, "strongest_bragg_peak_of_the_cations": 0.307, "barriers_ev": {"electrons": null, "holes": 3.141}, "r2scan_gap_at_one_k_point_ev": 1.362, "largest_force_left_ev_angstrom": 0.109, "structure_from_learned_potential": {"lattice_angstrom": [[9.228, 5.328, 0.0], [-9.228, 5.328, 0.0], [0.0, 0.0, 44.455]], "sites_fractional": [["Si", 0.9949, 0.4977, 0.6157], ["Si", 0.1661, 0.8413, 0.6169], ["Si", 0.9923, 0.9933, 0.6182], ["Si", 0.1681, 0.3391, 0.6177], ["Si", 0.3357, 0.6683, 0.6158], ["Si", 0.3388, 0.17, 0.6181], ["Si", 0.4994, 0.4984, 0.6151], ["Si", 0.663, 0.8351, 0.6154], ["Si", 0.4946, 0.9969, 0.6168], ["Si", 0.6655, 0.336, 0.6161], ["Si", 0.8351, 0.6697, 0.6154], ["Si", 0.8387, 0.1694, 0.6161], ["C", 0.1651, 0.6689, 0.6043], ["C", 0.3331, 0.0032, 0.6019], ["C", 0.1652, 0.1666, 0.606], ["C", 0.3326, 0.5002, 0.6017], ["C", 0.498, 0.8343, 0.6011], ["C", 0.4998, 0.3332, 0.6014], ["C", 0.6665, 0.6683, 0.6026], ["C", 0.8328, 0.0007, 0.6019], ["C", 0.6672, 0.1669, 0.6041], ["C", 0.8322, 0.5011, 0.6014], ["C", 0.9995, 0.8353, 0.6016], ["C", 0.0023, 0.3359, 0.6019], ["Si", 0.1663, 0.6673, 0.5605], ["Si", 0.3332, 0.0008, 0.5599], ["Si", 0.1663, 0.1665, 0.5612], ["Si", 0.3328, 0.4997, 0.5596], ["Si", 0.4996, 0.8336, 0.5594], ["Si", 0.4997, 0.3328, 0.5595], ["Si", 0.6666, 0.667, 0.5598], ["Si", 0.8335, 0.0001, 0.5597], ["Si", 0.6665, 0.1664, 0.5605], ["Si", 0.833, 0.5001, 0.5594], ["Si", 0.0001, 0.8341, 0.5596], ["Si", 0.0007, 0.3337, 0.5596], ["C", 0.1667, 0.5, 0.5458], ["C", 0.3333, 0.8333, 0.5458], ["C", 0.1667, 1.0, 0.5458], ["C", 0.3333, 0.3333, 0.5458], ["C", 0.5, 0.6667, 0.5458], ["C", 0.5, 0.1667, 0.5458], ["C", 0.6667, 0.5, 0.5458], ["C", 0.8333, 0.8333, 0.5458], ["C", 0.6667, 1.0, 0.5458], ["C", 0.8333, 0.3333, 0.5458], ["C", 0.0, 0.6667, 0.5458], ["C", 0.0, 0.1667, 0.5458], ["Si", 0.1667, 0.5, 0.5032], ["Si", 0.3333, 0.8333, 0.5032], ["Si", 0.1667, 1.0, 0.5032], ["Si", 0.3333, 0.3333, 0.5032], ["Si", 0.5, 0.6667, 0.5032], ["Si", 0.5, 0.1667, 0.5032], ["Si", 0.6667, 0.5, 0.5032], ["Si", 0.8333, 0.8333, 0.5032], ["Si", 0.6667, 1.0, 0.5032], ["Si", 0.8333, 0.3333, 0.5032], ["Si", 0.0, 0.6667, 0.5032], ["Si", 0.0, 0.1667, 0.5032], ["C", 0.1667, 0.6667, 0.489], ["C", 0.3333, 0.0, 0.489], ["C", 0.1667, 0.1667, 0.489], ["C", 0.3333, 0.5, 0.489], ["C", 0.5, 0.8333, 0.489], ["C", 0.5, 0.3333, 0.489], ["C", 0.6667, 0.6667, 0.489], ["C", 0.8333, 0.0, 0.489], ["C", 0.6667, 0.1667, 0.489], ["C", 0.8333, 0.5, 0.489], ["C", 0.0, 0.8333, 0.489], ["C", 0.0, 0.3333, 0.489], ["Si", 0.1667, 0.6667, 0.4465], ["Si", 0.3333, 0.0, 0.4465], ["Si", 0.1667, 0.1667, 0.4465], ["Si", 0.3333, 0.5, 0.4465], ["Si", 0.5, 0.8333, 0.4465], ["Si", 0.5, 0.3333, 0.4465], ["Si", 0.6667, 0.6667, 0.4465], ["Si", 0.8333, 0.0, 0.4465], ["Si", 0.6667, 0.1667, 0.4465], ["Si", 0.8333, 0.5, 0.4465], ["Si", 0.0, 0.8333, 0.4465], ["Si", 0.0, 0.3333, 0.4465], ["C", 1.0, 0.5, 0.4325], ["C", 0.1667, 0.8333, 0.4325], ["C", 0.0, 0.0, 0.4325], ["C", 0.1667, 0.3333, 0.4325], ["C", 0.3333, 0.6667, 0.4325], ["C", 0.3333, 0.1667, 0.4325], ["C", 0.5, 0.5, 0.4325], ["C", 0.6667, 0.8333, 0.4325], ["C", 0.5, 1.0, 0.4325], ["C", 0.6667, 0.3333, 0.4325], ["C", 0.8333, 0.6667, 0.4325], ["C", 0.8333, 0.1667, 0.4325], ["Si", 1.0, 0.5, 0.3899], ["Si", 0.1667, 0.8333, 0.3899], ["Si", 0.0, 0.0, 0.3899], ["Si", 0.1667, 0.3333, 0.3899], ["Si", 0.3333, 0.6667, 0.3899], ["Si", 0.3333, 0.1667, 0.3899], ["Si", 0.5, 0.5, 0.3899], ["Si", 0.6667, 0.8333, 0.3899], ["Si", 0.5, 1.0, 0.3899], ["Si", 0.6667, 0.3333, 0.3899], ["Si", 0.8333, 0.6667, 0.3899], ["Si", 0.8333, 0.1667, 0.3899], ["C", 0.1667, 0.6667, 0.3757], ["C", 0.3333, 0.0, 0.3757], ["C", 0.1667, 0.1667, 0.3757], ["C", 0.3333, 0.5, 0.3757], ["C", 0.5, 0.8333, 0.3757], ["C", 0.5, 0.3333, 0.3757], ["C", 0.6667, 0.6667, 0.3757], ["C", 0.8333, 0.0, 0.3757], ["C", 0.6667, 0.1667, 0.3757], ["C", 0.8333, 0.5, 0.3757], ["C", 0.0, 0.8333, 0.3757], ["C", 0.0, 0.3333, 0.3757], ["H", 0.1667, 0.6667, 0.3516], ["H", 0.3333, 0.0, 0.3516], ["H", 0.1667, 0.1667, 0.3516], ["H", 0.3333, 0.5, 0.3516], ["H", 0.5, 0.8333, 0.3516], ["H", 0.5, 0.3333, 0.3516], ["H", 0.6667, 0.6667, 0.3516], ["H", 0.8333, 0.0, 0.3516], ["H", 0.6667, 0.1667, 0.3516], ["H", 0.8333, 0.5, 0.3516], ["H", 0.0, 0.8333, 0.3516], ["H", 0.0, 0.3333, 0.3516], ["Si", 0.0026, 0.503, 0.0], ["Si", 0.1668, 0.8327, 0.0], ["Si", 0.0052, 0.0055, 0.0007], ["Si", 0.1721, 0.3394, 0.9987], ["Si", 0.334, 0.6671, 0.9987], ["Si", 0.3334, 0.1672, 0.0007], ["Si", 0.5013, 0.5007, 0.9996], ["Si", 0.6649, 0.8376, 0.0001], ["Si", 0.5008, 0.006, 0.9989], ["Si", 0.669, 0.3363, 0.9999], ["Si", 0.8351, 0.6706, 0.9995], ["Si", 0.8354, 0.1694, 0.9993], ["C", 0.1688, 0.6678, 0.0139], ["C", 0.333, 0.0014, 0.014], ["C", 0.1698, 0.1718, 0.0139], ["C", 0.3362, 0.5035, 0.0141], ["C", 0.4992, 0.8369, 0.0128], ["C", 0.5011, 0.3337, 0.014], ["C", 0.6668, 0.67, 0.0133], ["C", 0.8342, 0.0019, 0.0138], ["C", 0.6683, 0.1688, 0.0141], ["C", 0.8349, 0.5041, 0.0139], ["C", 0.0018, 0.836, 0.0143], ["C", 0.0035, 0.3354, 0.0136], ["Si", 0.167, 0.6665, 0.0564], ["Si", 0.3334, 0.0004, 0.0565], ["Si", 0.1673, 0.1678, 0.0566], ["Si", 0.3335, 0.5006, 0.0563], ["Si", 0.4998, 0.8339, 0.0561], ["Si", 0.5002, 0.3332, 0.0565], ["Si", 0.6665, 0.6672, 0.0563], ["Si", 0.8332, 0.0003, 0.0565], ["Si", 0.6669, 0.167, 0.0563], ["Si", 0.8337, 0.5009, 0.0564], ["Si", 0.0003, 0.8335, 0.0566], ["Si", 0.0009, 0.3337, 0.0562], ["C", 0.1667, 0.5, 0.0707], ["C", 0.3333, 0.8333, 0.0707], ["C", 0.1667, 1.0, 0.0707], ["C", 0.3333, 0.3333, 0.0707], ["C", 0.5, 0.6667, 0.0707], ["C", 0.5, 0.1667, 0.0707], ["C", 0.6667, 0.5, 0.0707], ["C", 0.8333, 0.8333, 0.0707], ["C", 0.6667, 1.0, 0.0707], ["C", 0.8333, 0.3333, 0.0707], ["C", 0.0, 0.6667, 0.0707], ["C", 0.0, 0.1667, 0.0707], ["Si", 0.1667, 0.5, 0.1133], ["Si", 0.3333, 0.8333, 0.1133], ["Si", 0.1667, 1.0, 0.1133], ["Si", 0.3333, 0.3333, 0.1133], ["Si", 0.5, 0.6667, 0.1133], ["Si", 0.5, 0.1667, 0.1133], ["Si", 0.6667, 0.5, 0.1133], ["Si", 0.8333, 0.8333, 0.1133], ["Si", 0.6667, 1.0, 0.1133], ["Si", 0.8333, 0.3333, 0.1133], ["Si", 0.0, 0.6667, 0.1133], ["Si", 0.0, 0.1667, 0.1133], ["C", 0.1667, 0.6667, 0.1275], ["C", 0.3333, 0.0, 0.1275], ["C", 0.1667, 0.1667, 0.1275], ["C", 0.3333, 0.5, 0.1275], ["C", 0.5, 0.8333, 0.1275], ["C", 0.5, 0.3333, 0.1275], ["C", 0.6667, 0.6667, 0.1275], ["C", 0.8333, 0.0, 0.1275], ["C", 0.6667, 0.1667, 0.1275], ["C", 0.8333, 0.5, 0.1275], ["C", 0.0, 0.8333, 0.1275], ["C", 0.0, 0.3333, 0.1275], ["Si", 0.1667, 0.6667, 0.1699], ["Si", 0.3333, 0.0, 0.1699], ["Si", 0.1667, 0.1667, 0.1699], ["Si", 0.3333, 0.5, 0.1699], ["Si", 0.5, 0.8333, 0.1699], ["Si", 0.5, 0.3333, 0.1699], ["Si", 0.6667, 0.6667, 0.1699], ["Si", 0.8333, 0.0, 0.1699], ["Si", 0.6667, 0.1667, 0.1699], ["Si", 0.8333, 0.5, 0.1699], ["Si", 0.0, 0.8333, 0.1699], ["Si", 0.0, 0.3333, 0.1699], ["C", 1.0, 0.5, 0.184], ["C", 0.1667, 0.8333, 0.184], ["C", 0.0, 0.0, 0.184], ["C", 0.1667, 0.3333, 0.184], ["C", 0.3333, 0.6667, 0.184], ["C", 0.3333, 0.1667, 0.184], ["C", 0.5, 0.5, 0.184], ["C", 0.6667, 0.8333, 0.184], ["C", 0.5, 1.0, 0.184], ["C", 0.6667, 0.3333, 0.184], ["C", 0.8333, 0.6667, 0.184], ["C", 0.8333, 0.1667, 0.184], ["Si", 1.0, 0.5, 0.2266], ["Si", 0.1667, 0.8333, 0.2266], ["Si", 0.0, 0.0, 0.2266], ["Si", 0.1667, 0.3333, 0.2266], ["Si", 0.3333, 0.6667, 0.2266], ["Si", 0.3333, 0.1667, 0.2266], ["Si", 0.5, 0.5, 0.2266], ["Si", 0.6667, 0.8333, 0.2266], ["Si", 0.5, 1.0, 0.2266], ["Si", 0.6667, 0.3333, 0.2266], ["Si", 0.8333, 0.6667, 0.2266], ["Si", 0.8333, 0.1667, 0.2266], ["C", 0.1667, 0.6667, 0.2407], ["C", 0.3333, 0.0, 0.2407], ["C", 0.1667, 0.1667, 0.2407], ["C", 0.3333, 0.5, 0.2407], ["C", 0.5, 0.8333, 0.2407], ["C", 0.5, 0.3333, 0.2407], ["C", 0.6667, 0.6667, 0.2407], ["C", 0.8333, 0.0, 0.2407], ["C", 0.6667, 0.1667, 0.2407], ["C", 0.8333, 0.5, 0.2407], ["C", 0.0, 0.8333, 0.2407], ["C", 0.0, 0.3333, 0.2407], ["H", 0.1667, 0.6667, 0.2648], ["H", 0.3333, 0.0, 0.2648], ["H", 0.1667, 0.1667, 0.2648], ["H", 0.3333, 0.5, 0.2648], ["H", 0.5, 0.8333, 0.2648], ["H", 0.5, 0.3333, 0.2648], ["H", 0.6667, 0.6667, 0.2648], ["H", 0.8333, 0.0, 0.2648], ["H", 0.6667, 0.1667, 0.2648], ["H", 0.8333, 0.5, 0.2648], ["H", 0.0, 0.8333, 0.2648], ["H", 0.0, 0.3333, 0.2648], ["O", 0.8366, 0.5199, 0.7539], ["O", 0.6797, 0.8495, 0.9616], ["O", 0.6503, 0.9882, 0.6955], ["O", 0.3471, 0.1575, 0.7539], ["Al", 0.4628, 0.2578, 0.8505], ["O", 0.6433, 0.3276, 0.863], ["Al", 0.1944, 0.1172, 0.7303], ["Al", 0.331, 0.0051, 0.679], ["O", 0.7706, 0.8161, 0.8123], ["O", 0.2997, 0.9326, 0.9129], ["O", 0.493, 0.2286, 0.9149], ["O", 0.8721, 0.1743, 0.6529], ["O", 0.8126, 0.2222, 0.8536], ["O", 0.1552, 0.5088, 0.7019], ["Al", 0.9964, 0.5307, 0.8969], ["O", 0.6872, 0.1953, 0.7475], ["Al", 0.3628, 0.5182, 0.6739], ["Al", 0.5136, 0.3343, 0.6819], ["O", 0.6934, 0.4723, 0.6991], ["O", 0.9537, 0.9585, 0.6548], ["O", 0.6628, 0.5341, 0.901], ["O", 0.2583, 0.7027, 0.8016], ["O", 0.147, 0.7221, 0.7466], ["Al", 0.058, 0.1891, 0.7749], ["Al", 0.3004, 0.965, 0.8731], ["O", 0.1655, 0.993, 0.7009], ["O", 0.8319, 0.3803, 0.9113], ["Al", 0.626, 0.8416, 0.9224], ["Al", 0.4578, 0.0202, 0.8098], ["Al", 0.1634, 0.6866, 0.7083], ["O", 0.7634, 0.9797, 0.7525], ["O", 0.9077, 0.0602, 0.7056], ["O", 0.8676, 0.7855, 0.7135], ["Al", 0.7649, 0.6006, 0.7277], ["O", 0.4847, 0.4816, 0.6515], ["O", 0.6837, 0.3391, 0.9632], ["Al", 0.4847, 0.8359, 0.6798], ["O", 0.7927, 0.8288, 0.9134], ["O", 0.3556, 0.6666, 0.6522], ["Al", 0.8241, 0.5557, 0.7919], ["Al", 0.168, 0.7606, 0.9288], ["O", 0.8358, 0.1823, 0.9627], ["O", 0.4323, 0.41, 0.8539], ["O", 0.9975, 0.659, 0.6934], ["O", 0.1689, 0.8287, 0.9637], ["O", 0.3658, 0.5188, 0.8119], ["O", 0.4006, 0.4053, 0.7025], ["O", 0.1982, 0.3483, 0.9618], ["Al", 0.4994, 0.5404, 0.8879], ["O", 0.4779, 0.2062, 0.8121], ["O", 0.4669, 0.0047, 0.853], ["O", 0.8937, 0.7568, 0.8637], ["O", 0.9875, 0.6825, 0.9122], ["Al", 0.3093, 0.143, 0.7928], ["O", 0.6256, 0.6024, 0.7474], ["Al", 0.835, 0.6941, 0.9018], ["O", 0.4808, 0.6801, 0.9097], ["Al", 0.3466, 0.3347, 0.9456], ["Al", 0.4888, 0.1144, 0.7421], ["O", 0.0007, 0.0037, 0.964], ["O", 0.9902, 0.6995, 0.8053], ["O", 0.9427, 0.5254, 0.8585], ["Al", 0.6568, 0.3638, 0.9034], ["O", 0.3677, 0.1763, 0.6548], ["O", 0.6052, 0.6895, 0.8579], ["O", 0.6327, 0.9834, 0.9009], ["Al", 0.7987, 0.3693, 0.8414], ["O", 0.0402, 0.0172, 0.7573], ["Ti", 0.7175, 0.9389, 0.7922], ["O", 0.4347, 0.9737, 0.7699], ["O", 0.9141, 0.1133, 0.8024], ["O", 0.4933, 0.4835, 0.9632], ["O", 0.6704, 0.5329, 0.81], ["O", 0.1585, 0.2607, 0.7385], ["O", 0.4723, 0.6741, 0.6989], ["O", 0.1712, 0.5973, 0.9128], ["O", 0.67, 0.3585, 0.6527], ["O", 0.8535, 0.6718, 0.652], ["O", 0.3323, 0.1698, 0.9622], ["Al", 0.8385, 0.3377, 0.95], ["O", 0.8347, 0.6923, 0.9628], ["Al", 0.0085, 0.3539, 0.6762], ["Ti", 0.5746, 0.625, 0.8171], ["O", 0.2505, 0.9658, 0.8057], ["Al", 0.144, 0.4164, 0.7362], ["Al", 0.8069, 0.998, 0.672], ["O", 0.1776, 0.7962, 0.8611], ["Al", 0.887, 0.9357, 0.7333], ["O", 0.3201, 0.5462, 0.7508], ["Al", 0.3085, 0.562, 0.9294], ["Al", 0.2661, 0.3567, 0.8328], ["Al", 0.4082, 0.0792, 0.9385], ["Al", 0.0059, 0.8341, 0.6802], ["O", 0.2124, 0.2321, 0.8009], ["O", 0.9632, 0.4671, 0.6527], ["O", 0.6256, 0.01, 0.8153], ["Al", 0.7709, 0.1169, 0.7213], ["O", 0.1636, 0.8726, 0.6531], ["O", 0.4657, 0.9728, 0.6528], ["Ti", 0.1827, 0.7939, 0.7832], ["O", 0.8172, 0.389, 0.8022], ["O", 0.4694, 0.1559, 0.7035], ["O", 0.993, 0.4927, 0.9634], ["Al", 0.8357, 0.5159, 0.6723], ["Al", 0.0141, 0.7097, 0.8453], ["Al", 0.7892, 0.8287, 0.8517], ["O", 0.8956, 0.298, 0.7083], ["O", 0.335, 0.6646, 0.962], ["Al", 0.8423, 0.3527, 0.7622], ["O", 0.0084, 0.3465, 0.765], ["O", 0.3271, 0.8412, 0.6971], ["Al", 0.4703, 0.5604, 0.728], ["O", 0.1059, 0.3091, 0.8497], ["O", 0.8206, 0.0003, 0.8584], ["O", 0.6588, 0.8526, 0.6518], ["O", 0.3406, 0.4212, 0.9118], ["O", 0.2987, 0.1202, 0.8628], ["Al", 0.94, 0.1706, 0.8405], ["Ti", 0.6527, 0.0377, 0.8629], ["Al", 0.8487, 0.8546, 0.9516], ["O", 0.1717, 0.3697, 0.6553], ["O", 0.4932, 0.0151, 0.9624], ["O", 0.5438, 0.7507, 0.7885], ["Al", 0.3569, 0.6347, 0.7852]]}, "structure_after_r2scan": {"lattice_angstrom": [[9.228, 5.328, 0.0], [-9.228, 5.328, 0.0], [0.0, 0.0, 44.455]], "sites_fractional": [["Si", 0.9947, 0.4945, 0.6156], ["Si", 0.1668, 0.8382, 0.6167], ["Si", 0.9933, 0.991, 0.618], ["Si", 0.1695, 0.3365, 0.617], ["Si", 0.3366, 0.6662, 0.616], ["Si", 0.3387, 0.1672, 0.618], ["Si", 0.4995, 0.4964, 0.6155], ["Si", 0.663, 0.8327, 0.6154], ["Si", 0.495, 0.9946, 0.6169], ["Si", 0.6653, 0.3339, 0.616], ["Si", 0.8359, 0.6678, 0.6155], ["Si", 0.8389, 0.1668, 0.6163], ["C", 0.1654, 0.666, 0.6046], ["C", 0.3335, 0.0008, 0.602], ["C", 0.1656, 0.1642, 0.6058], ["C", 0.3337, 0.4989, 0.6016], ["C", 0.4984, 0.8325, 0.6012], ["C", 0.4996, 0.3314, 0.6015], ["C", 0.667, 0.6663, 0.6029], ["C", 0.8329, 0.9985, 0.6021], ["C", 0.6675, 0.165, 0.6044], ["C", 0.8325, 0.4993, 0.6016], ["C", 0.0002, 0.8329, 0.6016], ["C", 0.0023, 0.3332, 0.6019], ["Si", 0.1663, 0.6667, 0.5605], ["Si", 0.3334, 0.0004, 0.5599], ["Si", 0.1664, 0.1659, 0.5611], ["Si", 0.3332, 0.4996, 0.5596], ["Si", 0.4996, 0.8333, 0.5595], ["Si", 0.4996, 0.3325, 0.5596], ["Si", 0.6667, 0.6666, 0.56], ["Si", 0.8334, 0.9997, 0.5598], ["Si", 0.6666, 0.1659, 0.5606], ["Si", 0.8331, 0.4999, 0.5595], ["Si", 0.0001, 0.8337, 0.5597], ["Si", 0.0006, 0.3332, 0.5596], ["C", 0.1667, 0.5, 0.5458], ["C", 0.3333, 0.8333, 0.5458], ["C", 0.1667, 1.0, 0.5458], ["C", 0.3333, 0.3333, 0.5458], ["C", 0.5, 0.6667, 0.5458], ["C", 0.5, 0.1667, 0.5458], ["C", 0.6667, 0.5, 0.5458], ["C", 0.8333, 0.8333, 0.5458], ["C", 0.6667, 1.0, 0.5458], ["C", 0.8333, 0.3333, 0.5458], ["C", 0.0, 0.6667, 0.5458], ["C", 0.0, 0.1667, 0.5458], ["Si", 0.1667, 0.5, 0.5032], ["Si", 0.3333, 0.8333, 0.5032], ["Si", 0.1667, 1.0, 0.5032], ["Si", 0.3333, 0.3333, 0.5032], ["Si", 0.5, 0.6667, 0.5032], ["Si", 0.5, 0.1667, 0.5032], ["Si", 0.6667, 0.5, 0.5032], ["Si", 0.8333, 0.8333, 0.5032], ["Si", 0.6667, 1.0, 0.5032], ["Si", 0.8333, 0.3333, 0.5032], ["Si", 0.0, 0.6667, 0.5032], ["Si", 0.0, 0.1667, 0.5032], ["C", 0.1667, 0.6667, 0.489], ["C", 0.3333, 0.0, 0.489], ["C", 0.1667, 0.1667, 0.489], ["C", 0.3333, 0.5, 0.489], ["C", 0.5, 0.8333, 0.489], ["C", 0.5, 0.3333, 0.489], ["C", 0.6667, 0.6667, 0.489], ["C", 0.8333, 0.0, 0.489], ["C", 0.6667, 0.1667, 0.489], ["C", 0.8333, 0.5, 0.489], ["C", 0.0, 0.8333, 0.489], ["C", 0.0, 0.3333, 0.489], ["Si", 0.1667, 0.6667, 0.4465], ["Si", 0.3333, 0.0, 0.4465], ["Si", 0.1667, 0.1667, 0.4465], ["Si", 0.3333, 0.5, 0.4465], ["Si", 0.5, 0.8333, 0.4465], ["Si", 0.5, 0.3333, 0.4465], ["Si", 0.6667, 0.6667, 0.4465], ["Si", 0.8333, 0.0, 0.4465], ["Si", 0.6667, 0.1667, 0.4465], ["Si", 0.8333, 0.5, 0.4465], ["Si", 0.0, 0.8333, 0.4465], ["Si", 0.0, 0.3333, 0.4465], ["C", 1.0, 0.5, 0.4325], ["C", 0.1667, 0.8333, 0.4325], ["C", 0.0, 0.0, 0.4325], ["C", 0.1667, 0.3333, 0.4325], ["C", 0.3333, 0.6667, 0.4325], ["C", 0.3333, 0.1667, 0.4325], ["C", 0.5, 0.5, 0.4325], ["C", 0.6667, 0.8333, 0.4325], ["C", 0.5, 1.0, 0.4325], ["C", 0.6667, 0.3333, 0.4325], ["C", 0.8333, 0.6667, 0.4325], ["C", 0.8333, 0.1667, 0.4325], ["Si", 1.0, 0.5, 0.3899], ["Si", 0.1667, 0.8333, 0.3899], ["Si", 0.0, 0.0, 0.3899], ["Si", 0.1667, 0.3333, 0.3899], ["Si", 0.3333, 0.6667, 0.3899], ["Si", 0.3333, 0.1667, 0.3899], ["Si", 0.5, 0.5, 0.3899], ["Si", 0.6667, 0.8333, 0.3899], ["Si", 0.5, 1.0, 0.3899], ["Si", 0.6667, 0.3333, 0.3899], ["Si", 0.8333, 0.6667, 0.3899], ["Si", 0.8333, 0.1667, 0.3899], ["C", 0.1667, 0.6667, 0.3757], ["C", 0.3333, 0.0, 0.3757], ["C", 0.1667, 0.1667, 0.3757], ["C", 0.3333, 0.5, 0.3757], ["C", 0.5, 0.8333, 0.3757], ["C", 0.5, 0.3333, 0.3757], ["C", 0.6667, 0.6667, 0.3757], ["C", 0.8333, 0.0, 0.3757], ["C", 0.6667, 0.1667, 0.3757], ["C", 0.8333, 0.5, 0.3757], ["C", 0.0, 0.8333, 0.3757], ["C", 0.0, 0.3333, 0.3757], ["H", 0.1667, 0.6667, 0.3516], ["H", 0.3333, 0.0, 0.3516], ["H", 0.1667, 0.1667, 0.3516], ["H", 0.3333, 0.5, 0.3516], ["H", 0.5, 0.8333, 0.3516], ["H", 0.5, 0.3333, 0.3516], ["H", 0.6667, 0.6667, 0.3516], ["H", 0.8333, 0.0, 0.3516], ["H", 0.6667, 0.1667, 0.3516], ["H", 0.8333, 0.5, 0.3516], ["H", 0.0, 0.8333, 0.3516], ["H", 0.0, 0.3333, 0.3516], ["Si", 0.0002, 0.5009, 0.0005], ["Si", 0.1648, 0.8307, 0.0004], ["Si", 0.0027, 0.0032, 0.0007], ["Si", 0.1709, 0.3388, 0.9989], ["Si", 0.3314, 0.6655, 0.9989], ["Si", 0.3312, 0.1631, 0.0013], ["Si", 0.4988, 0.4972, 0.9998], ["Si", 0.6631, 0.8345, 0.0006], ["Si", 0.4989, 0.0029, 0.9993], ["Si", 0.6667, 0.3337, 0.0002], ["Si", 0.8336, 0.6683, 0.9998], ["Si", 0.8335, 0.1668, 0.9999], ["C", 0.1666, 0.6658, 0.0142], ["C", 0.3312, 0.9984, 0.0144], ["C", 0.1679, 0.1702, 0.0137], ["C", 0.335, 0.5024, 0.0141], ["C", 0.4977, 0.8343, 0.0129], ["C", 0.499, 0.3309, 0.0141], ["C", 0.6648, 0.6668, 0.0134], ["C", 0.8324, 0.9997, 0.0139], ["C", 0.6665, 0.1666, 0.0143], ["C", 0.833, 0.5021, 0.0141], ["C", 0.0005, 0.8345, 0.0144], ["C", 0.0022, 0.3338, 0.0137], ["Si", 0.1665, 0.6661, 0.0565], ["Si", 0.333, 0.9998, 0.0567], ["Si", 0.1668, 0.1675, 0.0565], ["Si", 0.3333, 0.5005, 0.0564], ["Si", 0.4995, 0.8334, 0.0562], ["Si", 0.5, 0.3327, 0.0566], ["Si", 0.666, 0.6665, 0.0563], ["Si", 0.8329, 0.9999, 0.0566], ["Si", 0.6665, 0.1665, 0.0565], ["Si", 0.8333, 0.5006, 0.0565], ["Si", 0.0, 0.8332, 0.0566], ["Si", 0.0009, 0.3335, 0.0563], ["C", 0.1667, 0.5, 0.0707], ["C", 0.3333, 0.8333, 0.0707], ["C", 0.1667, 1.0, 0.0707], ["C", 0.3333, 0.3333, 0.0707], ["C", 0.5, 0.6667, 0.0707], ["C", 0.5, 0.1667, 0.0707], ["C", 0.6667, 0.5, 0.0707], ["C", 0.8333, 0.8333, 0.0707], ["C", 0.6667, 1.0, 0.0707], ["C", 0.8333, 0.3333, 0.0707], ["C", 0.0, 0.6667, 0.0707], ["C", 0.0, 0.1667, 0.0707], ["Si", 0.1667, 0.5, 0.1133], ["Si", 0.3333, 0.8333, 0.1133], ["Si", 0.1667, 1.0, 0.1133], ["Si", 0.3333, 0.3333, 0.1133], ["Si", 0.5, 0.6667, 0.1133], ["Si", 0.5, 0.1667, 0.1133], ["Si", 0.6667, 0.5, 0.1133], ["Si", 0.8333, 0.8333, 0.1133], ["Si", 0.6667, 1.0, 0.1133], ["Si", 0.8333, 0.3333, 0.1133], ["Si", 0.0, 0.6667, 0.1133], ["Si", 0.0, 0.1667, 0.1133], ["C", 0.1667, 0.6667, 0.1275], ["C", 0.3333, 0.0, 0.1275], ["C", 0.1667, 0.1667, 0.1275], ["C", 0.3333, 0.5, 0.1275], ["C", 0.5, 0.8333, 0.1275], ["C", 0.5, 0.3333, 0.1275], ["C", 0.6667, 0.6667, 0.1275], ["C", 0.8333, 0.0, 0.1275], ["C", 0.6667, 0.1667, 0.1275], ["C", 0.8333, 0.5, 0.1275], ["C", 0.0, 0.8333, 0.1275], ["C", 0.0, 0.3333, 0.1275], ["Si", 0.1667, 0.6667, 0.1699], ["Si", 0.3333, 0.0, 0.1699], ["Si", 0.1667, 0.1667, 0.1699], ["Si", 0.3333, 0.5, 0.1699], ["Si", 0.5, 0.8333, 0.1699], ["Si", 0.5, 0.3333, 0.1699], ["Si", 0.6667, 0.6667, 0.1699], ["Si", 0.8333, 0.0, 0.1699], ["Si", 0.6667, 0.1667, 0.1699], ["Si", 0.8333, 0.5, 0.1699], ["Si", 0.0, 0.8333, 0.1699], ["Si", 0.0, 0.3333, 0.1699], ["C", 1.0, 0.5, 0.184], ["C", 0.1667, 0.8333, 0.184], ["C", 0.0, 0.0, 0.184], ["C", 0.1667, 0.3333, 0.184], ["C", 0.3333, 0.6667, 0.184], ["C", 0.3333, 0.1667, 0.184], ["C", 0.5, 0.5, 0.184], ["C", 0.6667, 0.8333, 0.184], ["C", 0.5, 1.0, 0.184], ["C", 0.6667, 0.3333, 0.184], ["C", 0.8333, 0.6667, 0.184], ["C", 0.8333, 0.1667, 0.184], ["Si", 1.0, 0.5, 0.2266], ["Si", 0.1667, 0.8333, 0.2266], ["Si", 0.0, 0.0, 0.2266], ["Si", 0.1667, 0.3333, 0.2266], ["Si", 0.3333, 0.6667, 0.2266], ["Si", 0.3333, 0.1667, 0.2266], ["Si", 0.5, 0.5, 0.2266], ["Si", 0.6667, 0.8333, 0.2266], ["Si", 0.5, 1.0, 0.2266], ["Si", 0.6667, 0.3333, 0.2266], ["Si", 0.8333, 0.6667, 0.2266], ["Si", 0.8333, 0.1667, 0.2266], ["C", 0.1667, 0.6667, 0.2407], ["C", 0.3333, 0.0, 0.2407], ["C", 0.1667, 0.1667, 0.2407], ["C", 0.3333, 0.5, 0.2407], ["C", 0.5, 0.8333, 0.2407], ["C", 0.5, 0.3333, 0.2407], ["C", 0.6667, 0.6667, 0.2407], ["C", 0.8333, 0.0, 0.2407], ["C", 0.6667, 0.1667, 0.2407], ["C", 0.8333, 0.5, 0.2407], ["C", 0.0, 0.8333, 0.2407], ["C", 0.0, 0.3333, 0.2407], ["H", 0.1667, 0.6667, 0.2648], ["H", 0.3333, 0.0, 0.2648], ["H", 0.1667, 0.1667, 0.2648], ["H", 0.3333, 0.5, 0.2648], ["H", 0.5, 0.8333, 0.2648], ["H", 0.5, 0.3333, 0.2648], ["H", 0.6667, 0.6667, 0.2648], ["H", 0.8333, 0.0, 0.2648], ["H", 0.6667, 0.1667, 0.2648], ["H", 0.8333, 0.5, 0.2648], ["H", 0.0, 0.8333, 0.2648], ["H", 0.0, 0.3333, 0.2648], ["O", 0.8278, 0.5042, 0.7556], ["O", 0.6763, 0.8425, 0.9621], ["O", 0.6551, 0.9872, 0.6956], ["O", 0.347, 0.1405, 0.7535], ["Al", 0.4511, 0.2354, 0.8513], ["O", 0.6321, 0.3076, 0.8641], ["Al", 0.1909, 0.1, 0.731], ["Al", 0.3326, 0.9989, 0.6786], ["O", 0.7498, 0.791, 0.8129], ["O", 0.2897, 0.9078, 0.9131], ["O", 0.481, 0.206, 0.9155], ["O", 0.8747, 0.1704, 0.6533], ["O", 0.8002, 0.198, 0.8541], ["O", 0.1645, 0.5057, 0.7004], ["Al", 0.989, 0.5119, 0.8975], ["O", 0.7017, 0.1969, 0.7443], ["Al", 0.3616, 0.5148, 0.6743], ["Al", 0.5115, 0.3275, 0.6813], ["O", 0.6946, 0.461, 0.6996], ["O", 0.9546, 0.9534, 0.6546], ["O", 0.6513, 0.5131, 0.9023], ["O", 0.2336, 0.6716, 0.8017], ["O", 0.1435, 0.7058, 0.7469], ["Al", 0.0512, 0.1664, 0.776], ["Al", 0.2897, 0.9417, 0.8735], ["O", 0.1639, 0.9806, 0.7011], ["O", 0.8233, 0.3637, 0.9118], ["Al", 0.6125, 0.8178, 0.9236], ["Al", 0.4569, 0.0026, 0.8092], ["Al", 0.1688, 0.6793, 0.7081], ["O", 0.7603, 0.9623, 0.7526], ["O", 0.9051, 0.0379, 0.706], ["O", 0.8652, 0.7667, 0.7146], ["Al", 0.7573, 0.5846, 0.7288], ["O", 0.4842, 0.4787, 0.6519], ["O", 0.6816, 0.3364, 0.9635], ["Al", 0.4893, 0.8322, 0.6798], ["O", 0.7818, 0.8101, 0.914], ["O", 0.359, 0.6649, 0.6525], ["Al", 0.7979, 0.531, 0.7932], ["Al", 0.1614, 0.7368, 0.9312], ["O", 0.835, 0.1797, 0.9633], ["O", 0.4189, 0.3873, 0.8547], ["O", 0.0026, 0.6512, 0.693], ["O", 0.1675, 0.8268, 0.9639], ["O", 0.3453, 0.4938, 0.8126], ["O", 0.3978, 0.3973, 0.7024], ["O", 0.2001, 0.3526, 0.9615], ["Al", 0.4868, 0.5188, 0.8888], ["O", 0.4678, 0.1839, 0.8134], ["O", 0.4562, 0.9831, 0.8534], ["O", 0.8741, 0.7297, 0.8652], ["O", 0.9814, 0.6641, 0.9128], ["Al", 0.3053, 0.1211, 0.7921], ["O", 0.6165, 0.5855, 0.7481], ["Al", 0.8242, 0.6729, 0.9042], ["O", 0.4687, 0.6548, 0.9118], ["Al", 0.3436, 0.3215, 0.946], ["Al", 0.4986, 0.1084, 0.7409], ["O", 0.9962, 0.0004, 0.9639], ["O", 0.9638, 0.6751, 0.8071], ["O", 0.9322, 0.5034, 0.8593], ["Al", 0.6453, 0.3423, 0.9045], ["O", 0.367, 0.1711, 0.6548], ["O", 0.587, 0.6667, 0.8587], ["O", 0.6171, 0.9566, 0.9016], ["Al", 0.7871, 0.3463, 0.843], ["O", 0.0363, 0.9954, 0.7583], ["Ti", 0.6977, 0.9118, 0.7916], ["O", 0.4755, 0.9852, 0.7699], ["O", 0.9029, 0.0879, 0.8028], ["O", 0.4867, 0.4747, 0.9634], ["O", 0.644, 0.5059, 0.8109], ["O", 0.15, 0.2392, 0.7399], ["O", 0.4735, 0.6694, 0.6999], ["O", 0.1614, 0.5736, 0.9137], ["O", 0.6693, 0.3568, 0.6525], ["O", 0.8561, 0.6689, 0.6524], ["O", 0.3252, 0.1583, 0.9628], ["Al", 0.8351, 0.333, 0.9507], ["O", 0.8338, 0.6892, 0.963], ["Al", 0.0169, 0.351, 0.6745], ["Ti", 0.552, 0.6014, 0.818], ["O", 0.2521, 0.9396, 0.8019], ["Al", 0.1188, 0.3853, 0.7335], ["Al", 0.8101, 0.9915, 0.6717], ["O", 0.1643, 0.7783, 0.8596], ["Al", 0.8839, 0.9162, 0.734], ["O", 0.3032, 0.5212, 0.7501], ["Al", 0.2947, 0.5354, 0.9322], ["Al", 0.2525, 0.3304, 0.8335], ["Al", 0.3918, 0.0562, 0.939], ["Al", 0.0077, 0.8242, 0.6798], ["O", 0.2048, 0.2054, 0.8019], ["O", 0.9603, 0.4591, 0.6528], ["O", 0.6172, 0.9822, 0.8179], ["Al", 0.7814, 0.1067, 0.7217], ["O", 0.1656, 0.867, 0.6531], ["O", 0.4666, 0.9687, 0.6531], ["Ti", 0.1482, 0.7565, 0.7847], ["O", 0.8013, 0.3691, 0.8038], ["O", 0.4709, 0.1507, 0.703], ["O", 0.9896, 0.4904, 0.9638], ["Al", 0.8356, 0.5119, 0.6721], ["Al", 0.9956, 0.686, 0.8469], ["Al", 0.772, 0.8038, 0.8524], ["O", 0.9346, 0.287, 0.7103], ["O", 0.3253, 0.66, 0.962], ["Al", 0.8407, 0.3404, 0.7649], ["O", 0.0035, 0.3314, 0.7671], ["O", 0.3315, 0.8374, 0.6978], ["Al", 0.4611, 0.5479, 0.7285], ["O", 0.0921, 0.2813, 0.8504], ["O", 0.8103, 0.9769, 0.8597], ["O", 0.6582, 0.849, 0.6521], ["O", 0.33, 0.3975, 0.912], ["O", 0.2871, 0.0965, 0.8633], ["Al", 0.9258, 0.1438, 0.8409], ["Ti", 0.6403, 0.0134, 0.8638], ["Al", 0.8459, 0.8505, 0.9514], ["O", 0.1751, 0.3659, 0.6545], ["O", 0.4887, 0.0076, 0.9629], ["O", 0.521, 0.7256, 0.7892], ["Al", 0.333, 0.6047, 0.7847]]}, "definitions": "The barrier for holes is the channel's valence edge less the insulator's, and that for electrons is the insulator's conduction edge less the channel's. By our own rule, the glass's valence edge passes over one filled level for every 20 anions, which in oxides usually puts it 0.2 to 0.7 eV under the highest, and with nitrogen can put it further. Its conduction edge passes over up to as many empty levels that are spread over fewer than ten atoms.", "run_times": ["r²SCAN and HSE06 on the channel's crystal (8 atoms): 8 s on 16 vCPUs (Intel Xeon).", "melt, quench and vibrations of the glass with PET-MAD, 6 runs (125 atoms): 1,057 to 2,979 s each on 4 vCPUs (AMD EPYC, Intel Xeon).", "r²SCAN relaxation of the glass in the DFT code, 6 runs (125 atoms): 115 to 722 s each on 16 vCPUs (AMD EPYC, Intel Xeon).", "levels of the glass in the DFT code, once with HSE06 and twice with dielectric-dependent PBE0, 6 runs (125 atoms): 191 to 329 s each on 16 vCPUs (AMD EPYC).", "melt and quench of the insulator on the channel with PET-MAD, 10 runs (292 atoms): 1,363 to 2,437 s each on 16 vCPUs (AMD EPYC).", "r²SCAN relaxation of the stack in the DFT code, 10 runs (388 atoms): 156 to 417 s each on 16 vCPUs (AMD EPYC, Intel Xeon)."]}